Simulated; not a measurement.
{"formula": "ZrCo", "space_group": "Pnma", "property": "magnetic ground state among collinear orders", "method": {"name": "r²SCAN", "program": "dft", "known_error": "On metals of V to Ni other than oxides and halides in our tests, it told rightly whether a magnet has a net moment or is an antiferromagnet in 82 of 96, made strong magnets' net moments 14% too large on average, and gave moments to 13 of 22 that have no magnetic order. Its competing phases and elements may have used any of our builds. Put on one zero, their energies agreed within 0.13 meV per atom in nine of ten, but about one magnetic run in fifty ended in another state."}, "notes": ["The moments are spins alone, and a site's is that within a sphere whose radius is about 0.4 of its atom's shortest bond.", "r²SCAN puts the magnetic metals Cr, Fe and Co too low in energy beside many of their compounds, so one that has been made can seem unstable, most of all where that element is among its competing phases.", "Plain r²SCAN's moments in the antiferromagnetic metals that we tested were about right where the measured ones are large, but 1 to 2 μB too high where those are about 2 μB or less. Plain r²SCAN also gives moments, small or large, to many metals that have no magnetic order."], "caution": "Some of these results are doubtful; see the notes after them.", "values": {"magnetic_order": "antiferromagnetic", "kind_of_order_is_decided_in_this_method": true, "net_moment_μB_per_formula_unit": 0.0, "site_moments_μB": {"Co": [0.89, -0.89]}, "list_of_orders": [{"order": "the ground state's order (spins opposed in all of the Co–Co pairs at 2.71 Å and none at 3.17 Å)", "energy_meV_per_magnetic_atom": -31}, {"order": "spins opposed in half of the Co–Co pairs at 2.71 Å and none at 3.17 Å", "energy_meV_per_magnetic_atom": -15.5}, {"order": "spins opposed in none of the Co–Co pairs at 2.71 Å and all at 3.17 Å (0.4 μB on Co)", "energy_meV_per_magnetic_atom": -0.5}, {"order": "no moments", "energy_meV_per_magnetic_atom": 0}]}, "structure": {"cell": {"a": 6.05, "b": 4.295, "c": 5.013}, "sites": [["Zr", "4c", 0.1768, 0.25, 0.137], ["Co", "4c", 0.0459, 0.25, 0.6557]], "relaxed_in": "r²SCAN", "starting_structure": "a calculated one from the Open Quantum Materials Database"}, "ground_state": {"method": "r²SCAN", "program": "dft", "energy_above_hull_meV_per_atom": 123}, "notes_on_the_results": {"notes": ["By their coarse meshes of k-points, the list's energies can be several meV off.", "The crystal lies 123 meV per atom above another structure of this formula, a measured one (COD 1524036) in space group Pm-3m.", "Spins are opposed in all of the Co–Co pairs at 2.71 Å and in none at 3.17 Å. The spins form alternating (010) layers, 2.1 Å apart.", "This is the lowest state found from 21 collinear starts. The list's distances and energies, per Co, are from rougher runs with fewer k-points, on one structure close to the final one. With the two compared states relaxed and with the full k-points, this state lies 24 meV per Co below the state without moments."]}}